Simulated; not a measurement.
{"reaction": "[Y(H₂O)₈]³⁺ + H₃SiO₄⁻ ⇌ [Y(H₃SiO₄)(H₂O)₇]²⁺ + H₂O", "what": "Binding of H₃SiO₄⁻, to give Y(III) with 1 × silicate, at a net charge of +2", "ligand": {"name": "silicate", "as_a_neutral_molecule": "H₄SiO₄", "SMILES_without_its_movable_protons,_and_with_its_donors_numbered": "[O-:1][Si]([O-:2])([O-:3])[O-:4]"}, "about": "An equilibrium in water at 25 °C and infinite dilution, of the sort that decides what wet etches, cleans and polishes dissolve and keep in solution. A complex here has one central atom, and is given in its lowest form found, with whatever number of bound waters that has. Ions and ligands are crossed to fill series, so many of these species would really precipitate, polymerise or react further, or form too slowly to be seen, and none of that is considered.", "series": ["Binding of H₃SiO₄⁻, to give M(III) with 1 × silicate, at a net charge of +2", "Binding of L, with a charge of −1, to give Y(III) with 1 × L, at a net charge of +2", "Binding of H₃SiO₄⁻, to give Y(III) with n × silicate, at a net charge of +3 − n"], "method": {"solvent": "There are two models of the water, both inside a continuum. The fuller one gives each solute 12 explicit outer waters, beyond any that are bound to its centre. The other has no outer waters. The continuum has no hydrogen bonds, and hydrates small or highly charged ions too weakly, so without outer waters a reaction that neutralises charge is often too favourable by many powers of ten.", "structures": "The learned potential OrbMol-v2, with a cheap continuum and corrections from DFT, searched the number of bound waters, the donors, the protons' places, the shape and the conformation. The lowest forms were then relaxed in B3LYP-D4 by PySCF, in C-PCM water with SMD's radii, with def2-SVP on H to F, def2-TZVP on heavier atoms (less the main groups' f functions), and diffuse functions on N, chalcogens and halogens. They were ranked by their free energy in ωB97M-V, the main method, less 8 kJ/mol for each bound water, which is our estimate of its gain from outer waters. The lowest was given outer waters, as were any close second and any likely form with one or two more bound waters, which may last only among outer ones. The lowest of those was then taken, by that method and the potential's vibrations, or by DFT's own where those were in doubt. It's used in every method. The model with no outer waters uses the form from which that cluster was begun, which needn't be its own lowest. Except under its clusters, a species is described below as it is with no outer waters.", "outer_waters": "The learned potential searched about 250 arrangements of the outer waters on that form, and B3LYP-D4 relaxed the whole of the likeliest cluster in which the solute keeps its protons and ligands. Its vibrations are from one-sided differences of DFT's forces, less the potential's estimate of their anharmonic error. A solute X has the chemical potential of X(H₂O)₁₂, less that of (H₂O)₁₂ at a twelfth of the liquid's concentration. One minimum so stands for the liquid's many arrangements. Bound waters may come off as it relaxes, which leaves more than 12 outer ones, and those further ones are subtracted at water's own chemical potential. The solute's conformation isn't searched again among the waters, so it may keep an inner hydrogen bond that they would really open. A free ligand, or an ion with only water's ligands, usually has the mean of two or three independent searches. Any CCSD(T) value with outer waters is ωB97M-V's, plus what CCSD(T) changes in the reaction without them, in which each proton is for this counted as H₃O⁺ less H₂O. There is none if a species has another form among the waters.", "free_energies": "All methods share the terms for nuclear motion: a rigid rotor with B3LYP-D4's unscaled harmonic vibrations, from differences of its forces, with Grimme's free-rotor entropy for modes under about 100 cm⁻¹. Small imaginary wavenumbers, which waters' nearly free turns often give, count as real. The terms include the spin's multiplicity and the symmetry number, which for a complex and its clusters is that of its donors on the nearest ideal polyhedron, halved if it's chiral and its ligand isn't. A linear complex has the whole molecule's, if that is larger. Other forms, conformers and orbital degeneracy aren't counted. Solutes are at 1 mol/L, and water is the pure liquid.", "energies": "Final energies are single points by PySCF, in the def2-TZVPD basis with density fitting, in SMD's continuum of water at 25 °C, with SMD18's radii for Br and I and at least 2 Å for each metal. Elements past Kr have def2's scalar-relativistic core potentials, and there is no other relativity, no spin–orbit coupling and no counterpoise correction. The second continuum is C-PCM, with 1.2 times the van der Waals radii (1.32 Å for H, and at least 2.4 Å for metals) and no surface tensions. The values in a vacuum are on the same structures. There most ions with two or more negative charges don't bind their last electrons, which only the basis holds in.", "water": "With outer waters, a water molecule's chemical potential is the step from (H₂O)₁₂ to (H₂O)₁₃, by the means of about 16 searches of each. Without them, it's that of one molecule in the continuum, at 55.34 mol/L.", "properties": "Charges, spins and Wiberg's bond orders are of ωB97M-V's orbitals in SMD, in intrinsic atomic orbitals that are built on the free atoms' Hartree–Fock orbitals. The frontier levels are that calculation's too, where the lowest empty one is often a diffuse state, and the dipole is about the centre of mass.", "tests": "Of 464 species that were searched again with twice the starts, 13 came out over 14 kJ/mol lower with outer waters, which is 2.5 powers of ten in a constant, and 13 as much higher. The largest fall was 25 kJ/mol. Of 925 searches of outer waters on ions that had several, 1 ended over 25 kJ/mol above their middle one, or the lower of two. Such a stray is left out, but wouldn't be noticed in a complex with a ligand, which nearly always has only one. In 189 reactions with no outer waters, ωB97M-V/def2-QZVPPD was 2.9 kJ/mol from the main method on average (4.2% of their free energies' mean size). In 189 reactions with no outer waters, ωB97M-V by Psi4 was 0.9 kJ/mol from the main method on average (1.3% of their free energies' mean size).", "runs": "The runs below include those on rival forms, whose warnings needn't apply to the forms that are used."}, "results": [{"model": "with 12 outer waters", "equation": "[Y(H₂O)₈]³⁺ + H₃SiO₄⁻ ⇌ [Y(H₃SiO₄)(H₂O)₇]²⁺ + H₂O", "known_error": "Against 553 binding constants that were measured, or follow from measured constants, ωB97M-V's values with 12 outer waters were 2.5 powers of ten off on average (50% of their mean size), with a mean error of +1.8. The other methods' average misses were: PBE0-D3(BJ) 3.3, r²SCAN-D4 2.9, CCSD(T) 2.5 (on 131). Between like-charged cases that differ only in the ion or the ligand, the 2741 changes were off by 67% of their measured mean size, and 92% of the 1754 of a power of ten or more had the right sign. Within one oxidation state, the 2708 changes were off by 67% of their measured mean size, and 92% of the 1736 of a power of ten or more had the right sign. The check of ωB97M-V, whose marks were 2 powers of ten, 50% and 85%, was missed. For the 270 with a ligand that we class, like this one, as binding by one donor, the mean error was +0.3, with a standard deviation of 1.9. For the 51 with this case's charges, the mean error was +0.3, with a standard deviation of 2.1. For the 5 with this ion, the mean error was +0.7, with a standard deviation of 1.1. For the 5 with this ligand, the mean error was −0.6, with a standard deviation of 1.7.", "scatter": "Independent searches of one solute's outer waters scatter by about 6 kJ/mol, which here is a standard deviation of about 1.4 in the value.", "log₁₀ K of binding": {"ωB97M-V": 3.0, "PBE0-D3(BJ)": 4.1, "r²SCAN-D4": 2.8}, "agreement": "The 3 methods agree in sign, and span 1.3, or 43% of ωB97M-V's value. They share the structures and the model of the water, whose errors aren't in that spread."}, {"model": "with no outer waters", "equation": "[Y(H₂O)₈]³⁺ + H₃SiO₄⁻ ⇌ [Y(H₃SiO₄)(H₂O)₇]²⁺ + H₂O", "known_error": "Against 553 binding constants that were measured, or follow from measured constants, ωB97M-V's values with no outer waters were 9.3 powers of ten off on average (185% of their mean size), with a mean error of +9.3. The other methods' average misses were: PBE0-D3(BJ) 10.0, r²SCAN-D4 10.1, LC-ωPBE-D3(BJ) 10.4, CCSD(T) 9.1 (on 188). Between like-charged cases that differ only in the ion or the ligand, the 2741 changes were off by 121% of their measured mean size, and 93% of the 1754 of a power of ten or more had the right sign. Within one oxidation state, the 2708 changes were off by 120% of their measured mean size, and 93% of the 1736 of a power of ten or more had the right sign. The check of ωB97M-V, whose marks were 2 powers of ten, 50% and 85%, was missed. For the 270 with a ligand that we class, like this one, as binding by one donor, the mean error was +6.9, with a standard deviation of 5.1. For the 51 with this case's charges, the mean error was +10.5, with a standard deviation of 5.4. For the 5 with this ion, the mean error was +8.9, with a standard deviation of 4.3. For the 5 with this ligand, the mean error was +8.7, with a standard deviation of 4.0.", "log₁₀ K of binding": {"ωB97M-V": 11.9, "PBE0-D3(BJ)": 12.7, "r²SCAN-D4": 12.7, "LC-ωPBE-D3(BJ)": 12.1}, "agreement": "The 4 methods agree in sign, and span 0.8, or 7% of ωB97M-V's value. They share the structures and the model of the water, whose errors aren't in that spread.", "in_another_continuum": {"ωB97M-V in C-PCM": 21.9}}], "free_energy's_parts_kJ_per_mol": {"ωB97M-V energy in a vacuum": -1337.5, "ωB97M-V SMD solvation": 1240.7, "B3LYP-D4 nuclear motion, with spin and symmetry": 28.6, "total with no outer waters": -68.1, "ωB97M-V change to the model with outer waters": 51.2, "total with 12 outer waters": -17.0}, "species": [{"species": "[Y(H₂O)₈]³⁺", "spin": "singlet", "coordination_number": 8, "shape": "square antiprismatic", "bonds_to_the_centre": [{"donor": "H₂O", "B3LYP-D4_lengths_Å": [2.389, 2.391, 2.397, 2.399, 2.399, 2.401, 2.405, 2.406], "ωB97M-V_bond_orders": [0.32, 0.32, 0.32, 0.32, 0.32, 0.32, 0.31, 0.31]}], "ωB97M-V_charges_e": {"Y": 1.52, "H₂O, on average": 0.18}, "most_positive_proton": {"on": "O", "ωB97M-V_charge_e": 0.436, "B3LYP-D4_bond_length_Å": 0.971}, "ωB97M-V_levels_eV": {"highest filled": -12.444, "lowest empty": 0.208}, "ωB97M-V_dipole_D": 4.04, "ωB97M-V_SMD_solvation_energy_kJ_per_mol": -1834.4, "B3LYP-D4_zero_point_energy_kJ_per_mol": 503.0, "symmetry_number": 8, "searched": {"relaxations by the learned potential": 264, "constitutions ranked by DFT": 12, "forms that DFT began to relax": 6}, "other_forms": [{"form": "[Y(H₂O)₉]³⁺", "spin": "singlet", "shape": "tricapped trigonal prismatic", "donors": {"H₂O": 9}, "free_energy_above_it_with_no_outer_waters_kJ_per_mol": {"ωB97M-V": 13.3, "PBE0-D3(BJ)": 19.5, "r²SCAN-D4": 11.7, "LC-ωPBE-D3(BJ)": 20.9}}], "forms_compared_with_outer_waters": {"about": "Each is from its own search, and as DFT left it. Their free energies are by ωB97M-V and the learned potential's vibrations, and are unsure by about 10 kJ/mol. ", "forms": [{"form": "[Y(H₂O)₈]³⁺", "spin": "singlet", "shape": "square antiprismatic", "donors": {"H₂O": 8}, "free_energy_kJ_per_mol": 0}, {"form": "[Y(H₂O)₉]³⁺", "spin": "singlet", "shape": "tricapped trigonal prismatic", "donors": {"H₂O": 9}, "free_energy_kJ_per_mol": 8}]}, "its_clusters_with_outer_waters": [{"hydrogen_bonds_given_to_the_outer_waters": 13, "hydrogen_bonds_taken_from_them": 3, "ωB97M-V_charge_on_them_e": 0.74, "B3LYP-D4_bonds_to_the_centre_Å": {"H₂O": [2.378, 2.38, 2.394, 2.396, 2.405, 2.412, 2.413, 2.464]}, "ωB97M-V_chemical_potential_less_that_with_no_outer_waters_kJ_per_mol": -17.4}, {"hydrogen_bonds_given_to_the_outer_waters": 15, "hydrogen_bonds_taken_from_them": 4, "ωB97M-V_charge_on_them_e": 0.79, "B3LYP-D4_bonds_to_the_centre_Å": {"H₂O": [2.383, 2.395, 2.408, 2.412, 2.413, 2.431, 2.438, 2.44]}, "ωB97M-V_chemical_potential_less_that_with_no_outer_waters_kJ_per_mol": -18.0}]}, {"species": "H₃SiO₄⁻", "spin": "singlet", "the_ligands'_movable_protons_are_on": {"O": 3}, "most_positive_proton": {"on": "O", "ωB97M-V_charge_e": 0.409, "B3LYP-D4_bond_length_Å": 0.968}, "ωB97M-V_most_negative_donor's_charge_e": -1.24, "ωB97M-V_levels_eV": {"highest filled": -9.673, "lowest empty": 0.75}, "ωB97M-V_dipole_D": 2.56, "ωB97M-V_SMD_solvation_energy_kJ_per_mol": -328.1, "B3LYP-D4_zero_point_energy_kJ_per_mol": 118.1, "symmetry_number": 3, "searched": {"relaxations by the learned potential": 176, "constitutions ranked by DFT": 1, "forms that DFT began to relax": 5}, "its_clusters_with_outer_waters": [{"hydrogen_bonds_given_to_the_outer_waters": 3, "hydrogen_bonds_taken_from_them": 6, "ωB97M-V_charge_on_them_e": -0.26, "ωB97M-V_chemical_potential_less_that_with_no_outer_waters_kJ_per_mol": -28.3}, {"hydrogen_bonds_given_to_the_outer_waters": 3, "hydrogen_bonds_taken_from_them": 6, "ωB97M-V_charge_on_them_e": -0.26, "ωB97M-V_chemical_potential_less_that_with_no_outer_waters_kJ_per_mol": -24.0}, {"hydrogen_bonds_given_to_the_outer_waters": 3, "hydrogen_bonds_taken_from_them": 6, "ωB97M-V_charge_on_them_e": -0.25, "ωB97M-V_chemical_potential_less_that_with_no_outer_waters_kJ_per_mol": -29.5}]}, {"species": "[Y(H₃SiO₄)(H₂O)₇]²⁺", "spin": "singlet", "coordination_number": 8, "shape": "dodecahedral", "bonds_to_the_centre": [{"donor": "O of H₃SiO₄", "B3LYP-D4_lengths_Å": [2.194], "ωB97M-V_bond_orders": [0.58]}, {"donor": "H₂O", "B3LYP-D4_lengths_Å": [2.404, 2.408, 2.418, 2.447, 2.449, 2.454, 2.472], "ωB97M-V_bond_orders": [0.31, 0.31, 0.3, 0.29, 0.29, 0.29, 0.28]}], "ωB97M-V_charges_e": {"Y": 1.44, "H₃SiO₄": -0.53, "H₂O, on average": 0.16}, "the_ligands'_movable_protons_are_on": {"O": 3}, "most_positive_proton": {"on": "O", "ωB97M-V_charge_e": 0.434, "B3LYP-D4_bond_length_Å": 0.97}, "ωB97M-V_levels_eV": {"highest filled": -10.938, "lowest empty": 0.301}, "ωB97M-V_dipole_D": 12.92, "ωB97M-V_SMD_solvation_energy_kJ_per_mol": -891.0, "B3LYP-D4_zero_point_energy_kJ_per_mol": 569.1, "symmetry_number": 1, "searched": {"relaxations by the learned potential": 220, "constitutions ranked by DFT": 23, "forms that DFT began to relax": 9}, "other_forms": [{"form": "[Y(H₃SiO₄)(H₂O)₆]²⁺", "spin": "singlet", "shape": "capped trigonal prismatic", "donors": {"O of H₃SiO₄": 1, "H₂O": 6}, "the_ligands'_movable_protons_are_on": {"O": 3}, "free_energy_above_it_with_no_outer_waters_kJ_per_mol": {"ωB97M-V": 7.5, "PBE0-D3(BJ)": 2.5, "r²SCAN-D4": 8.4, "LC-ωPBE-D3(BJ)": 1.4}}, {"form": "[Y(H₃SiO₄)(H₂O)₈]²⁺", "spin": "singlet", "shape": "tricapped trigonal prismatic", "donors": {"O of H₃SiO₄": 1, "H₂O": 8}, "the_ligands'_movable_protons_are_on": {"O": 3}, "free_energy_above_it_with_no_outer_waters_kJ_per_mol": {"ωB97M-V": 28.2, "PBE0-D3(BJ)": 31.5, "r²SCAN-D4": 25.2, "LC-ωPBE-D3(BJ)": 33.9}}], "B3LYP-D4_harmonic_wavenumbers_cm⁻¹": "26i 27 51 58 74 86 88 90 105 107 124 129 133 142 143 152 160 172 176 184 186 206 214 224 229 241 244 258 260 267 272 275 278 291 299 302 309 316 320 326 373 390 395 436 449 459 465 468 469 510 604 734 757 786 802 824 863 902 913 1034 1547 1554 1557 1562 1574 1594 1617 3452 3501 3752 3758 3758 3760 3762 3803 3806 3808 3810 3815 3833 3836 3838 3839 3844", "B3LYP-D4_atoms_Å": "Y 0.000 0.000 0.000; O -1.499 0.324 -1.569; Si -2.618 -0.507 -2.325; O -3.679 -1.256 -1.289; O -1.834 -1.749 -3.100; O -3.569 0.350 -3.356; O 0.253 2.324 -0.729; O -1.852 -1.353 0.851; O 1.712 1.074 1.424; O 0.224 -2.068 -1.303; O -1.198 1.237 1.683; O 0.962 -1.604 1.532; O 2.042 0.023 -1.267; H 2.478 1.463 0.974; H 1.847 -1.406 1.877; H -0.444 -2.143 -2.023; H 2.097 -0.680 -1.935; H -1.271 2.201 1.601; H -0.544 2.645 -1.180; H -1.645 -2.253 1.147; H -2.353 -2.434 -3.548; H -4.487 -0.784 -1.036; H -3.148 1.007 -3.931; H 0.180 -2.903 -0.814; H 2.317 0.842 -1.709; H 0.928 -2.565 1.402; H -2.612 -1.440 0.233; H -2.088 0.914 1.898; H 0.481 3.004 -0.075; H 1.410 1.749 2.052", "its_clusters_with_outer_waters": [{"hydrogen_bonds_given_to_the_outer_waters": 13, "hydrogen_bonds_taken_from_them": 7, "ωB97M-V_charge_on_them_e": 0.52, "B3LYP-D4_bonds_to_the_centre_Å": {"O of H₃SiO₄": [2.252], "H₂O": [2.423, 2.427, 2.432, 2.467, 2.477, 2.491, 2.492]}, "ωB97M-V_chemical_potential_less_that_with_no_outer_waters_kJ_per_mol": -2.8}], "the_first_cluster's_B3LYP-D4_atoms_Å": "Y 0.000 0.000 0.000; O -1.455 0.151 -1.713; Si -2.440 -0.824 -2.512; O -3.551 -1.516 -1.488; O -1.590 -2.088 -3.125; O -3.231 -0.067 -3.742; O 0.439 2.299 -0.854; O -1.885 -1.441 0.763; O 1.299 1.352 1.618; O 0.352 -2.111 -1.227; O -1.564 1.454 1.146; O 0.822 -1.529 1.702; O 2.309 -0.031 -0.746; H 2.134 0.915 1.876; H 1.772 -1.346 1.889; H -0.318 -2.269 -1.936; H 2.577 -0.730 -1.393; H -1.270 1.689 2.056; H -0.354 2.660 -1.330; H -1.800 -2.365 1.088; H -2.022 -2.970 -3.298; H -4.327 -0.968 -1.171; H -3.342 0.894 -3.695; H 0.368 -2.910 -0.647; H 2.670 0.816 -1.112; H 0.771 -2.483 1.446; H -2.534 -1.516 0.027; H -2.473 1.108 1.279; H 0.556 2.850 -0.064; H 0.815 1.532 2.458; O -0.471 1.640 3.654; H -0.605 0.697 3.930; H -0.513 2.188 4.451; O 0.480 -4.020 0.689; H 1.034 -4.811 0.752; H -0.442 -4.277 0.943; O 3.362 -0.527 1.751; H 3.289 -0.422 0.776; H 4.276 -0.782 1.945; O -0.723 -1.038 3.966; H -0.193 -1.265 3.166; H -1.629 -1.303 3.745; O -3.738 -4.175 -0.905; H -3.764 -3.204 -1.095; H -4.661 -4.444 -0.778; O 2.772 -2.048 -2.522; H 3.379 -2.734 -2.205; H 1.889 -2.297 -2.163; O -1.831 2.744 -2.216; H -2.550 3.084 -1.663; H -1.811 1.761 -2.046; O 2.996 2.348 -1.886; H 3.550 2.956 -1.373; H 2.071 2.569 -1.634; O -2.114 -4.156 1.292; H -2.762 -4.270 0.552; H -2.528 -4.524 2.086; O -3.941 0.156 1.785; H -4.211 0.215 2.714; H -3.328 -0.606 1.723; O -2.724 -4.486 -3.453; H -2.065 -5.193 -3.524; H -3.103 -4.570 -2.546; O -5.480 -0.013 -0.473; H -5.072 0.072 0.422; H -6.322 -0.472 -0.332"}], "run_times": ["a search by a learned potential (OrbMol-v2, with a cheap continuum), with single points by B3LYP-D4 in C-PCM water in PySCF, 3 runs (3 to 31 atoms): 18 to 387 s each on 8 vCPUs (AMD EPYC).", "relaxation of the likeliest forms by B3LYP-D4 in C-PCM water, in PySCF, 2 runs (27 to 28 atoms): 330 to 905 s each on 8 vCPUs (AMD EPYC).", "a search by a learned potential (OrbMol-v2, with a cheap continuum), with single points and forces by B3LYP-D4 in C-PCM water in PySCF (31 atoms): 241 s on 8 vCPUs (Intel Xeon).", "relaxation of the likeliest forms by B3LYP-D4 in C-PCM water, in PySCF, 2 runs (3 to 8 atoms): 17 to 177 s each on 4 vCPUs (AMD EPYC).", "vibrations by B3LYP-D4 in C-PCM water, in PySCF, 2 runs (3 to 8 atoms): 5 to 91 s each on 4 vCPUs (AMD EPYC).", "def2-TZVPD single points in PySCF, in four functionals in SMD water, and in ωB97M-V also in C-PCM and a vacuum, 8 runs (3 to 28 atoms): 11 to 1,297 s each on 4 vCPUs (AMD EPYC, Intel Xeon).", "vibrations by B3LYP-D4 in C-PCM water, in PySCF, 5 runs (25 to 30 atoms): 688 to 1,701 s each on 16 vCPUs (AMD EPYC).", "a search of outer waters by a learned potential (OrbMol-v2, with a cheap continuum), 9 runs (44 to 69 atoms): 609 to 1,828 s each on 32 vCPUs (AMD EPYC, Intel Xeon).", "relaxation with outer waters by B3LYP-D4 in C-PCM water, in PySCF, 7 runs (44 to 64 atoms): 348 to 1,132 s each on 16 vCPUs (AMD EPYC, Intel Xeon).", "def2-TZVPD single points in PySCF, in three functionals in SMD water, 6 runs (61 to 69 atoms): 962 to 1,560 s each on 32 vCPUs (AMD EPYC, Intel Xeon).", "vibrations with outer waters by B3LYP-D4 in C-PCM water, in PySCF, 13 runs (44 to 66 atoms): 1,371 to 4,876 s each on 32 vCPUs (AMD EPYC, Intel Xeon).", "def2-TZVPD single points in PySCF, in three functionals in SMD water, 3 runs (44 atoms): 546 to 598 s each on 16 vCPUs (AMD EPYC, Intel Xeon).", "a search by a learned potential (OrbMol-v2, with a cheap continuum), with single points and forces by B3LYP-D4 in C-PCM water in PySCF (33 atoms): 678 s on 16 vCPUs (AMD EPYC).", "relaxation of the likeliest forms by B3LYP-D4 in C-PCM water, in PySCF (33 atoms): 1,257 s on 16 vCPUs (AMD EPYC).", "def2-TZVPD single points in PySCF, in four functionals in SMD water, and in ωB97M-V also in C-PCM and a vacuum, 5 runs (27 to 33 atoms): 640 to 917 s each on 8 vCPUs (AMD EPYC).", "vibrations by B3LYP-D4 in C-PCM water, in PySCF (33 atoms): 1,149 s on 32 vCPUs (AMD EPYC).", "a search for forms with more bound waters by a learned potential (OrbMol-v2, with a cheap continuum), with single points by B3LYP-D4 in C-PCM water in PySCF (33 atoms): 136 s on 8 vCPUs (AMD EPYC).", "relaxation with outer waters by B3LYP-D4 in C-PCM water, in PySCF, 2 runs (66 to 69 atoms): 1,148 to 1,601 s each on 32 vCPUs (AMD EPYC)."]}